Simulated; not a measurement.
{"material": "VB₂ on CdS(000-1)", "family": "metallic compounds on III–V and II–VI semiconductors", "design": {"semiconductor": "CdS", "face": "(000-1)", "contact": "VB2"}, "name": "VB₂ on CdS(000-1)", "semiconductor": "CdS", "semiconductor_face": "(000-1)", "contact": "VB2", "contact_structure": "relaxed from COD 2107290", "contact_space_group": "P6/mmm", "spin": "none, so any magnetic order is left out", "terminating_element": null, "segregated_element": null, "method": "Periodic cells of alternating semiconductor and contact, each with two interfaces and its own orientation of the contact, which takes the strain. The learned potential PET-MAD chose each cell's endings and arrangement. Our DFT code then relaxed all but the semiconductor's middle in r²SCAN (PAW, 480 eV). A barrier joins r²SCAN's Fermi level to the bulk's HSE06 band edges through the electrostatic potential in that middle, with spin–orbit coupling in the valence edge. It is the named face's, and the interface energy is the mean of that face's and the opposite one's. The interface energy is against the bulk semiconductor and the strained contact, whose strain energy is the learned potential's, at the chemical potentials given, which are in the middle of any range that is left free, and against the pure element for any added atoms. That with no reservoir has each cell at the potentials that favour it least, of those that the two crystals allow. A relaxation has settled once its forces are under 0.12 eV/Å and the next step promises under 0.03 eV, or once they are under 0.35 eV/Å and two steps have gained under 0.03 eV.", "check_against_measurements": {"summary": "This method failed its comparison with measurements on such contacts. Against 47 published barriers of cleanly laid contacts on III–V crystals, nearly all pure metals and two on an antimony-covered face, it was 0.30 eV off (root mean square), and 0.19 eV too low on average. The difference between two contacts on one crystal was 0.22 eV off, which is worse than the 0.17 eV of predicting none, though the difference between two semiconductors under one metal did beat that. These compounds, the ordered alloys and interface energies are unchecked. So these values are this method's, and aren't known to be a real contact's.", "properties": {}}, "notes": ["with one cell, the barrier is that of the arrangement found, and another search could give a different one", "on this polar face the barrier is rough, as the potential's slope in the semiconductor's middle is followed in a straight line to the face", "every interface is clean and at 0 K; the search lets the outer 3 to 4 Å of each crystal mix, which for a reactive metal can take up most or all of the contact, as that may be only 11 Å thick", "the search is short and can miss the lowest arrangement, and the barriers have no image lowering or band bending", "the k-mesh is shifted to leave out the zone's centre, so states at a band's very edge aren't sampled; a negative barrier means that the Fermi level lies in the band, and its size is rough", "VASP supplied the band edges' small steps from the k-mesh to the true extrema, and the spin–orbit shift", "the search could add or remove outer atoms, so the element that meets the contact needn't be the one that usually ends this face", "the comparison with measurements above has no II–VI crystal; in a separate one, electron barriers on ZnS, ZnTe and CdTe were nearly 0.4 eV too low"], "caution": "Some of these results are doubtful; see the notes after them.", "electron_barrier_eV": -0.11, "hole_barrier_eV": 2.28, "hse06_band_gap_eV": 2.16, "interface_energy_J_per_m2": 0.69, "interface_energy_with_no_reservoir_J_per_m2": 2.32, "values_are": "means over the cells", "cells_without_a_result": 0, "barrier_standard_error_eV": 0.14, "barrier_standard_error_is": "from the 0.14 eV by which such a contact's cells usually scatter", "chemical_potentials_against_the_elements_eV": {"Cd": -0.81, "S": -0.81, "V": -1.16, "B": -0.58}, "cells": [{"contact_face": "(0001)", "contact_strains_percent": [2.5, 2.5], "area_angstrom2": 105.4, "formula": "B104Cd49S57V65", "electron_barrier_eV": -0.11, "hole_barrier_eV": 2.28, "interface_energy_J_per_m2": 0.69, "rough_electron_barrier_at_the_opposite_face_eV": 0.02, "k_mesh": [4, 4, 1], "largest_force_eV_per_angstrom": 0.071, "relaxation_settled": true, "thickest_mixed_layer_angstrom": 0.0, "contact_atoms": 169, "contact_atoms_over_3.6_angstrom_from_the_semiconductors": 97, "structure_from_the_learned_potential": {"lattice_angstrom": [[8.341, 7.223, 0.0], [-10.426, 3.612, 0.0], [2.573, -2.825, 38.492]], "species": ["V", "V", "V", "V", "V", "V", "V", "V", "V", "V", "V", "V", "V", "B", "B", "B", "B", "B", "B", "B", "B", "B", "B", "B", "B", "B", "B", "B", "B", "B", "B", "B", "B", "B", "B", "B", "B", "B", "B", "V", "V", "V", "V", "V", "V", "V", "V", "V", "V", "V", "V", "V", "S", "S", "S", "S", "S", "S", "S", "S", "Cd", "Cd", "Cd", "Cd", "Cd", "Cd", "Cd", "S", "S", "S", "S", "S", "S", "S", "Cd", "Cd", "Cd", "Cd", "Cd", "Cd", "Cd", "S", "S", "S", "S", "S", "S", "S", "Cd", "Cd", "Cd", "Cd", "Cd", "Cd", "Cd", "S", "S", "S", "S", "S", "S", "S", "Cd", "Cd", "Cd", "Cd", "Cd", "Cd", "Cd", "S", "S", "S", "S", "S", "S", "S", "Cd", "Cd", "Cd", "Cd", "Cd", "Cd", "Cd", "S", "S", "S", "S", "S", "S", "S", "Cd", "Cd", "Cd", "Cd", "Cd", "Cd", "Cd", "S", "S", "S", "S", "S", "S", "S", "Cd", "Cd", "Cd", "Cd", "Cd", "Cd", "Cd", "S", "S", "S", "S", "S", "S", "S", "V", "V", "V", "V", "V", "V", "V", "V", "V", "V", "V", "V", "V", "B", "B", "B", "B", "B", "B", "B", "B", "B", "B", "B", "B", "B", "B", "B", "B", "B", "B", "B", "B", "B", "B", "B", "B", "B", "B", "V", "V", "V", "V", "V", "V", "V", "V", "V", "V", "V", "V", "V", "B", "B", "B", "B", "B", "B", "B", "B", "B", "B", "B", "B", "B", "B", "B", "B", "B", "B", "B", "B", "B", "B", "B", "B", "B", "B", "V", "V", "V", "V", "V", "V", "V", "V", "V", "V", "V", "V", "V", "B", "B", "B", "B", "B", "B", "B", "B", "B", "B", "B", "B", "B", "B", "B", "B", "B", "B", "B", "B", "B", "B", "B", "B", "B", "B"], "cartesian_positions_angstrom": [[-0.77, 0.783, -15.89], [0.996, 3.288, -15.887], [-2.05, 3.564, -15.884], [4.527, 8.281, -15.88], [-8.144, 4.123, -15.876], [-5.1, 3.842, -15.874], [-3.335, 6.344, -15.873], [-1.572, 8.842, -15.873], [-0.284, 6.067, -15.872], [5.809, 5.503, -15.869], [1.48, 8.563, -15.87], [2.758, 5.79, -15.867], [-6.381, 6.614, -15.866], [-3.65, 2.818, -14.407], [-1.893, 5.321, -14.399], [-9.753, 3.375, -14.394], [2.602, 4.029, -14.382], [4.362, 6.518, -14.377], [-6.699, 3.108, -14.372], [-0.121, 7.831, -14.367], [-4.781, 7.357, -14.365], [0.038, 9.59, -14.355], [4.207, 4.764, -14.352], [-3.497, 4.583, -14.352], [-2.207, 1.798, -14.352], [0.833, 1.535, -14.353], [-5.253, 2.072, -14.344], [-1.733, 7.091, -14.337], [5.972, 7.264, -14.333], [-0.446, 4.305, -14.333], [2.442, 2.254, -14.32], [-0.617, 2.555, -14.314], [-3.029, 9.85, -14.309], [1.143, 5.057, -14.307], [-6.538, 4.871, -14.297], [2.912, 7.547, -14.297], [-3.166, 8.099, -14.294], [-4.938, 5.587, -14.291], [1.327, 6.802, -14.293], [-0.696, 0.756, -13.045], [1.066, 3.305, -13.04], [4.554, 8.283, -12.989], [-2.126, 3.605, -12.978], [-3.32, 6.325, -12.972], [-8.184, 4.055, -12.967], [-0.382, 6.111, -12.968], [-5.069, 3.721, -12.964], [1.417, 8.645, -12.955], [-1.486, 8.895, -12.948], [2.834, 5.726, -12.946], [-6.386, 6.708, -12.944], [5.725, 5.468, -12.946], [-6.676, 3.266, -11.374], [-0.034, 7.764, -11.369], [-4.677, 7.285, -11.36], [4.361, 6.646, -11.357], [-3.586, 2.716, -11.349], [-1.87, 5.284, -11.348], [-9.929, 3.481, -11.35], [2.415, 3.94, -11.341], [-2.166, 3.686, -9.048], [4.265, 7.246, -8.834], [-4.219, 7.216, -8.827], [-6.276, 3.554, -8.826], [-0.01, 7.227, -8.823], [-10.372, 3.615, -8.771], [2.101, 3.686, -8.763], [-2.016, 1.284, -8.122], [-0.046, 4.81, -8.101], [-4.22, 4.811, -8.081], [-2.123, 8.414, -8.07], [2.129, 8.372, -8.067], [-8.304, 4.872, -8.06], [4.185, 4.859, -7.999], [-8.341, 4.816, -5.5], [4.17, 4.816, -5.5], [-4.17, 4.816, -5.5], [-2.085, 8.427, -5.5], [-2.085, 1.204, -5.5], [0.0, 4.816, -5.5], [2.085, 8.427, -5.5], [-6.256, 3.612, -4.666], [-4.17, 7.223, -4.666], [-2.085, 3.612, -4.666], [0.0, 7.223, -4.666], [0.0, 0.0, -4.666], [2.085, 3.612, -4.666], [4.17, 7.223, -4.666], [-6.256, 3.612, -2.112], [-4.17, 7.223, -2.112], [-2.085, 3.612, -2.112], [0.0, 7.223, -2.112], [0.0, 0.0, -2.112], [2.085, 3.612, -2.112], [4.17, 7.223, -2.112], [-8.341, 4.816, -1.277], [4.17, 4.816, -1.277], [-4.17, 4.816, -1.277], [-2.085, 8.427, -1.277], [-2.085, 1.204, -1.277], [0.0, 4.816, -1.277], [2.085, 8.427, -1.277], [-8.341, 4.816, 1.277], [4.17, 4.816, 1.277], [-4.17, 4.816, 1.277], [-2.085, 8.427, 1.277], [-2.085, 1.204, 1.277], [0.0, 4.816, 1.277], [2.085, 8.427, 1.277], [-6.256, 3.612, 2.112], [-4.17, 7.223, 2.112], [-2.085, 3.612, 2.112], [0.0, 7.223, 2.112], [0.0, 0.0, 2.112], [2.085, 3.612, 2.112], [4.17, 7.223, 2.112], [-6.256, 3.612, 4.666], [-4.17, 7.223, 4.666], [-2.085, 3.612, 4.666], [0.0, 7.223, 4.666], [0.0, 0.0, 4.666], [2.085, 3.612, 4.666], [4.17, 7.223, 4.666], [-8.341, 4.816, 5.5], [4.17, 4.816, 5.5], [-4.17, 4.816, 5.5], [-2.085, 8.427, 5.5], [-2.085, 1.204, 5.5], [0.0, 4.816, 5.5], [2.085, 8.427, 5.5], [4.358, 4.866, 7.99], [-2.133, 1.282, 7.995], [-8.379, 4.597, 7.992], [-0.157, 4.935, 8.023], [2.172, 8.3, 8.048], [-2.108, 8.593, 8.074], [-4.257, 4.759, 8.087], [2.086, 3.622, 8.156], [-4.095, 7.203, 8.974], [-0.033, 7.298, 8.976], [-6.335, 3.445, 9.01], [4.302, 7.16, 9.013], [-0.106, 0.199, 9.047], [-2.116, 3.676, 9.053], [2.408, 3.273, 10.446], [5.299, 6.634, 11.364], [-0.83, 1.454, 11.374], [-6.843, 2.516, 11.387], [-3.477, 7.27, 11.446], [-0.457, 7.036, 11.461], [-2.227, 4.526, 11.461], [-3.942, 2.076, 12.092], [-1.724, 9.67, 12.096], [2.507, 6.824, 12.101], [0.681, 4.294, 12.097], [-8.319, 4.997, 12.117], [-5.161, 4.846, 12.118], [4.056, 4.071, 12.137], [2.274, 3.241, 13.658], [2.798, 8.504, 13.705], [-2.557, 1.049, 13.708], [0.548, 0.653, 13.712], [1.023, 5.996, 13.719], [-6.824, 4.123, 13.72], [3.977, 5.75, 13.728], [-2.048, 6.28, 13.723], [-5.116, 6.543, 13.733], [-3.288, 9.095, 13.728], [-3.845, 3.766, 13.731], [-0.308, 8.82, 13.741], [-0.732, 3.502, 13.745], [5.642, 6.48, 15.068], [-0.444, 7.029, 15.071], [-3.495, 7.312, 15.072], [1.33, 9.539, 15.077], [-2.206, 4.526, 15.078], [-0.92, 1.738, 15.078], [-1.888, 8.041, 15.082], [-4.937, 8.338, 15.087], [-0.612, 5.267, 15.088], [7.246, 7.206, 15.09], [0.675, 2.482, 15.092], [1.156, 7.781, 15.095], [-2.36, 2.761, 15.097], [4.209, 7.507, 15.098], [-3.638, 5.553, 15.1], [-8.456, 3.323, 15.101], [-8.3, 5.088, 15.109], [-6.696, 5.833, 15.113], [-5.41, 3.055, 15.113], [2.437, 5.003, 15.114], [3.881, 3.983, 15.118], [0.84, 4.246, 15.121], [2.595, 6.767, 15.134], [-3.968, 2.033, 15.136], [-5.25, 4.813, 15.144], [-1.726, 9.801, 15.142], [2.282, 3.234, 16.631], [-5.091, 6.575, 16.634], [4.048, 5.74, 16.634], [-2.525, 1.012, 16.634], [0.52, 0.732, 16.633], [0.997, 6.016, 16.635], [-6.856, 4.072, 16.636], [-0.762, 3.508, 16.637], [2.764, 8.518, 16.636], [-3.335, 9.07, 16.636], [-2.046, 6.289, 16.64], [-3.807, 3.791, 16.64], [-0.278, 8.79, 16.639], [0.839, 4.255, 18.122], [-0.604, 5.273, 18.118], [2.604, 6.756, 18.123], [1.16, 7.774, 18.121], [-0.444, 7.033, 18.119], [-1.886, 8.051, 18.116], [-3.49, 7.312, 18.119], [-4.934, 8.331, 18.121], [3.888, 3.979, 18.122], [2.444, 4.998, 18.12], [-3.97, 2.033, 18.125], [-5.414, 3.053, 18.123], [1.321, 9.534, 18.119], [-8.462, 3.328, 18.119], [-1.726, 9.81, 18.121], [7.256, 7.217, 18.118], [5.652, 6.478, 18.119], [4.209, 7.497, 18.12], [-2.206, 4.533, 18.121], [-3.648, 5.553, 18.122], [-5.253, 4.812, 18.125], [-6.697, 5.83, 18.121], [-8.302, 5.088, 18.12], [0.679, 2.495, 18.119], [-0.924, 1.754, 18.119], [-2.365, 2.772, 18.122], [1.001, 6.015, 19.627], [2.766, 8.516, 19.626], [-0.282, 8.793, 19.621], [-3.33, 9.07, 19.626], [4.049, 5.738, 19.628], [-3.809, 3.793, 19.63], [-6.857, 4.072, 19.62], [0.521, 0.736, 19.623], [-2.527, 1.015, 19.627], [-2.046, 6.292, 19.631], [-5.093, 6.572, 19.629], [2.285, 3.238, 19.624], [-0.763, 3.515, 19.629], [0.841, 4.257, 21.133], [-0.602, 5.274, 21.135], [2.606, 6.758, 21.132], [1.162, 7.776, 21.127], [-0.443, 7.034, 21.133], [-1.885, 8.051, 21.128], [-3.49, 7.31, 21.131], [-4.933, 8.331, 21.135], [3.889, 3.98, 21.135], [2.445, 4.999, 21.132], [-3.97, 2.035, 21.134], [-5.414, 3.053, 21.132], [1.322, 9.536, 21.127], [-8.462, 3.33, 21.128], [-1.726, 9.811, 21.125], [7.257, 7.219, 21.125], [5.654, 6.479, 21.131], [4.21, 7.498, 21.13], [-2.207, 4.534, 21.133], [-3.65, 5.552, 21.134], [-5.254, 4.813, 21.133], [-6.697, 5.832, 21.133], [-8.3, 5.091, 21.128], [0.682, 2.498, 21.127], [-0.923, 1.758, 21.129], [-2.366, 2.774, 21.136]]}, "structure_relaxed_in_r2scan": {"lattice_angstrom": [[8.341, 7.223, 0.0], [-10.426, 3.612, 0.0], [2.57, -2.828, 38.454]], "species": ["V", "V", "V", "V", "V", "V", "V", "V", "V", "V", "V", "V", "V", "B", "B", "B", "B", "B", "B", "B", "B", "B", "B", "B", "B", "B", "B", "B", "B", "B", "B", "B", "B", "B", "B", "B", "B", "B", "B", "V", "V", "V", "V", "V", "V", "V", "V", "V", "V", "V", "V", "V", "S", "S", "S", "S", "S", "S", "S", "S", "Cd", "Cd", "Cd", "Cd", "Cd", "Cd", "Cd", "S", "S", "S", "S", "S", "S", "S", "Cd", "Cd", "Cd", "Cd", "Cd", "Cd", "Cd", "S", "S", "S", "S", "S", "S", "S", "Cd", "Cd", "Cd", "Cd", "Cd", "Cd", "Cd", "S", "S", "S", "S", "S", "S", "S", "Cd", "Cd", "Cd", "Cd", "Cd", "Cd", "Cd", "S", "S", "S", "S", "S", "S", "S", "Cd", "Cd", "Cd", "Cd", "Cd", "Cd", "Cd", "S", "S", "S", "S", "S", "S", "S", "Cd", "Cd", "Cd", "Cd", "Cd", "Cd", "Cd", "S", "S", "S", "S", "S", "S", "S", "Cd", "Cd", "Cd", "Cd", "Cd", "Cd", "Cd", "S", "S", "S", "S", "S", "S", "S", "V", "V", "V", "V", "V", "V", "V", "V", "V", "V", "V", "V", "V", "B", "B", "B", "B", "B", "B", "B", "B", "B", "B", "B", "B", "B", "B", "B", "B", "B", "B", "B", "B", "B", "B", "B", "B", "B", "B", "V", "V", "V", "V", "V", "V", "V", "V", "V", "V", "V", "V", "V", "B", "B", "B", "B", "B", "B", "B", "B", "B", "B", "B", "B", "B", "B", "B", "B", "B", "B", "B", "B", "B", "B", "B", "B", "B", "B", "V", "V", "V", "V", "V", "V", "V", "V", "V", "V", "V", "V", "V", "B", "B", "B", "B", "B", "B", "B", "B", "B", "B", "B", "B", "B", "B", "B", "B", "B", "B", "B", "B", "B", "B", "B", "B", "B", "B"], "cartesian_positions_angstrom": [[-0.785, 0.78, -15.885], [0.987, 3.282, -15.878], [-2.049, 3.563, -15.883], [4.518, 8.283, -15.872], [-8.143, 4.128, -15.857], [-5.095, 3.858, -15.865], [-3.328, 6.34, -15.858], [-1.575, 8.839, -15.846], [-0.27, 6.061, -15.87], [5.819, 5.51, -15.852], [1.49, 8.563, -15.851], [2.75, 5.789, -15.848], [-6.379, 6.612, -15.848], [-3.649, 2.82, -14.412], [-1.891, 5.322, -14.409], [-9.751, 3.375, -14.394], [2.601, 4.027, -14.381], [4.358, 6.514, -14.384], [-6.698, 3.109, -14.385], [-0.122, 7.832, -14.38], [-4.779, 7.359, -14.37], [0.035, 9.591, -14.344], [4.204, 4.762, -14.332], [-3.491, 4.58, -14.342], [-2.212, 1.793, -14.351], [0.83, 1.53, -14.349], [-5.254, 2.073, -14.337], [-1.731, 7.089, -14.331], [5.968, 7.266, -14.323], [-0.444, 4.304, -14.343], [2.439, 2.256, -14.304], [-0.622, 2.558, -14.325], [-3.027, 9.852, -14.296], [1.141, 5.057, -14.297], [-6.535, 4.876, -14.293], [2.909, 7.552, -14.287], [-3.162, 8.1, -14.279], [-4.934, 5.589, -14.28], [1.331, 6.802, -14.287], [-0.702, 0.775, -13.046], [1.039, 3.3, -13.038], [4.546, 8.278, -12.992], [-2.11, 3.594, -12.985], [-3.325, 6.33, -12.967], [-8.169, 4.059, -12.959], [-0.383, 6.111, -12.974], [-5.081, 3.722, -12.968], [1.406, 8.646, -12.943], [-1.49, 8.896, -12.942], [2.822, 5.732, -12.937], [-6.376, 6.691, -12.936], [5.728, 5.477, -12.934], [-6.666, 3.263, -11.363], [-0.044, 7.756, -11.366], [-4.659, 7.291, -11.351], [4.355, 6.65, -11.362], [-3.564, 2.714, -11.376], [-1.849, 5.267, -11.372], [-9.92, 3.499, -11.348], [2.422, 3.929, -11.338], [-2.156, 3.678, -9.125], [4.256, 7.252, -8.857], [-4.215, 7.209, -8.83], [-6.274, 3.564, -8.839], [-0.014, 7.22, -8.846], [-10.388, 3.62, -8.812], [2.091, 3.679, -8.799], [-2.025, 1.289, -8.098], [-0.054, 4.807, -8.08], [-4.206, 4.8, -8.064], [-2.121, 8.421, -8.05], [2.12, 8.375, -8.048], [-8.312, 4.865, -8.042], [4.178, 4.857, -7.991], [-8.341, 4.816, -5.5], [4.17, 4.816, -5.5], [-4.17, 4.816, -5.5], [-2.085, 8.427, -5.5], [-2.085, 1.204, -5.5], [0.0, 4.816, -5.5], [2.085, 8.427, -5.5], [-6.256, 3.612, -4.666], [-4.17, 7.223, -4.666], [-2.085, 3.612, -4.666], [0.0, 7.223, -4.666], [0.0, 0.0, -4.666], [2.085, 3.612, -4.666], [4.17, 7.223, -4.666], [-6.256, 3.612, -2.112], [-4.17, 7.223, -2.112], [-2.085, 3.612, -2.112], [0.0, 7.223, -2.112], [0.0, 0.0, -2.112], [2.085, 3.612, -2.112], [4.17, 7.223, -2.112], [-8.341, 4.816, -1.277], [4.17, 4.816, -1.277], [-4.17, 4.816, -1.277], [-2.085, 8.427, -1.277], [-2.085, 1.204, -1.277], [0.0, 4.816, -1.277], [2.085, 8.427, -1.277], [-8.341, 4.816, 1.277], [4.17, 4.816, 1.277], [-4.17, 4.816, 1.277], [-2.085, 8.427, 1.277], [-2.085, 1.204, 1.277], [0.0, 4.816, 1.277], [2.085, 8.427, 1.277], [-6.256, 3.612, 2.112], [-4.17, 7.223, 2.112], [-2.085, 3.612, 2.112], [0.0, 7.223, 2.112], [0.0, 0.0, 2.112], [2.085, 3.612, 2.112], [4.17, 7.223, 2.112], [-6.256, 3.612, 4.666], [-4.17, 7.223, 4.666], [-2.085, 3.612, 4.666], [0.0, 7.223, 4.666], [0.0, 0.0, 4.666], [2.085, 3.612, 4.666], [4.17, 7.223, 4.666], [-8.341, 4.816, 5.5], [4.17, 4.816, 5.5], [-4.17, 4.816, 5.5], [-2.085, 8.427, 5.5], [-2.085, 1.204, 5.5], [0.0, 4.816, 5.5], [2.085, 8.427, 5.5], [4.332, 4.875, 8.004], [-2.124, 1.269, 8.012], [-8.386, 4.602, 8.013], [-0.16, 4.919, 8.042], [2.17, 8.301, 8.065], [-2.105, 8.563, 8.09], [-4.256, 4.77, 8.11], [2.075, 3.61, 8.198], [-4.122, 7.211, 8.953], [-0.021, 7.288, 8.956], [-6.331, 3.456, 8.988], [4.29, 7.167, 9.006], [-0.102, 0.158, 9.031], [-2.123, 3.654, 9.034], [2.434, 3.298, 10.504], [5.345, 6.624, 11.385], [-0.845, 1.436, 11.418], [-6.835, 2.518, 11.404], [-3.458, 7.246, 11.464], [-0.48, 7.024, 11.48], [-2.221, 4.53, 11.483], [-3.959, 2.074, 12.12], [-1.709, 9.692, 12.131], [2.523, 6.802, 12.137], [0.668, 4.29, 12.113], [-8.328, 5.001, 12.128], [-5.185, 4.836, 12.156], [4.088, 4.089, 12.162], [2.274, 3.242, 13.663], [2.823, 8.473, 13.717], [-2.59, 1.065, 13.724], [0.578, 0.647, 13.74], [1.033, 5.991, 13.742], [-6.835, 4.162, 13.736], [3.949, 5.754, 13.752], [-2.052, 6.278, 13.755], [-5.127, 6.528, 13.765], [-3.258, 9.087, 13.753], [-3.869, 3.755, 13.746], [-0.336, 8.812, 13.769], [-0.72, 3.535, 13.786], [5.642, 6.475, 15.059], [-0.447, 7.026, 15.079], [-3.496, 7.309, 15.076], [1.33, 9.536, 15.061], [-2.209, 4.525, 15.084], [-0.918, 1.739, 15.068], [-1.892, 8.043, 15.126], [-4.937, 8.341, 15.101], [-0.612, 5.269, 15.126], [7.25, 7.212, 15.095], [0.677, 2.487, 15.117], [1.155, 7.782, 15.111], [-2.359, 2.766, 15.115], [4.21, 7.506, 15.131], [-3.641, 5.551, 15.133], [-8.455, 3.325, 15.124], [-8.301, 5.094, 15.15], [-6.696, 5.838, 15.138], [-5.412, 3.056, 15.127], [2.436, 5.006, 15.135], [3.877, 3.982, 15.15], [0.84, 4.244, 15.153], [2.594, 6.763, 15.176], [-3.968, 2.029, 15.169], [-5.255, 4.812, 15.183], [-1.722, 9.802, 15.174], [2.287, 3.244, 16.63], [-5.09, 6.569, 16.651], [4.037, 5.746, 16.644], [-2.525, 1.004, 16.638], [0.517, 0.742, 16.643], [0.998, 6.012, 16.649], [-6.86, 4.071, 16.641], [-0.765, 3.504, 16.653], [2.764, 8.525, 16.648], [-3.339, 9.065, 16.644], [-2.048, 6.29, 16.642], [-3.806, 3.796, 16.657], [-0.277, 8.793, 16.644], [0.839, 4.256, 18.125], [-0.607, 5.27, 18.129], [2.606, 6.758, 18.132], [1.158, 7.774, 18.124], [-0.447, 7.033, 18.119], [-1.889, 8.052, 18.124], [-3.49, 7.311, 18.12], [-4.934, 8.332, 18.125], [3.888, 3.977, 18.122], [2.443, 4.999, 18.124], [-3.969, 2.031, 18.124], [-5.412, 3.053, 18.123], [1.321, 9.536, 18.112], [-8.469, 3.328, 18.121], [-1.728, 9.808, 18.122], [7.255, 7.214, 18.12], [5.651, 6.479, 18.113], [4.208, 7.5, 18.123], [-2.204, 4.529, 18.121], [-3.649, 5.551, 18.131], [-5.254, 4.813, 18.128], [-6.697, 5.828, 18.12], [-8.302, 5.087, 18.117], [0.677, 2.496, 18.123], [-0.924, 1.753, 18.116], [-2.366, 2.77, 18.123], [1.002, 6.011, 19.624], [2.764, 8.517, 19.62], [-0.284, 8.791, 19.61], [-3.335, 9.067, 19.615], [4.051, 5.741, 19.621], [-3.808, 3.792, 19.623], [-6.86, 4.064, 19.61], [0.517, 0.737, 19.606], [-2.528, 1.015, 19.617], [-2.047, 6.29, 19.622], [-5.094, 6.575, 19.624], [2.288, 3.239, 19.607], [-0.766, 3.512, 19.624], [0.844, 4.252, 21.119], [-0.604, 5.27, 21.125], [2.605, 6.756, 21.125], [1.161, 7.774, 21.11], [-0.442, 7.034, 21.118], [-1.889, 8.05, 21.111], [-3.492, 7.305, 21.113], [-4.934, 8.331, 21.122], [3.889, 3.977, 21.12], [2.443, 4.999, 21.109], [-3.97, 2.036, 21.118], [-5.418, 3.056, 21.118], [1.32, 9.534, 21.111], [-8.465, 3.326, 21.11], [-1.728, 9.808, 21.111], [7.254, 7.219, 21.106], [5.653, 6.48, 21.116], [4.207, 7.495, 21.106], [-2.209, 4.536, 21.114], [-3.653, 5.55, 21.131], [-5.252, 4.812, 21.113], [-6.699, 5.827, 21.115], [-8.3, 5.088, 21.11], [0.681, 2.496, 21.108], [-0.922, 1.754, 21.114], [-2.365, 2.773, 21.12]]}}], "notes_on_the_results": {"notes": ["in cell 1 the two interfaces together are rich in the semiconductor's anions, as the search could choose among a face's endings and add atoms; a real contact with fewer to draw on could have another barrier", "at electron barriers under 0.18 eV the Fermi level is inside r²SCAN's own conduction band, whose electrons may hold the barrier up", "the search could add or remove atoms at the chemical potentials given, as if from a reservoir, and the interface energy includes what that gained; had the two crystals been their only source, with pure elements left over, the same cells would give 2.32 J/m², or less if those elements reacted in turn", "the calculated gap is 0.2 to 0.4 eV narrower than the measured one"]}, "run_times": ["structure search with the learned potential PET-MAD, 5 runs (152 to 275 atoms): 928 to 1,725 s each on 16 vCPUs (AMD EPYC).", "r²SCAN relaxation in our DFT code (275 atoms): 224 s on 60 vCPUs (AMD EPYC).", "r²SCAN single point in our DFT code (275 atoms): 828 s on 60 vCPUs (AMD EPYC)."]}